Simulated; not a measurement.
{"fragment": "HF", "formula": "HF", "covered_by": "F*, 21 in the cell, or 16.9 a nm²", "face": "tetragonal WSi₂(112)", "about": "Part of a network of reactions for the thermal atomic layer deposition of WSi2 on itself. The slab was cut from the crystal at rev-vdW-DF2's lattice (a = 3.226, c = 7.858 Å), and is 8.4 Å thick, with its lowest 57% of atoms held and Si outermost. In rev-vdW-DF2 it had the lowest surface energy of 19 endings of 9 low-index faces that aren't polar, each in its smallest cell, at chemical potentials midway between those of the film's equilibria with its two neighbouring solids. In rev-vdW-DF2's tests of this slab with Cl, CO and an adatom, a finer k-mesh than the energies' moved an energy of adsorption by up to 0.005 eV (0.3%), a wider cell (where the site was the same) by 0.04 eV (2.4%), and more held layers by 0.09 eV (5.5%), where the percentages are of those energies' mean size. Its outer atoms shift off their symmetric places, in patterns that lie within 0.02 eV a cell of one another. The film is taken to be this form of the crystal, though it may grow in another, or be amorphous.", "method": "Plane-wave PAW DFT in our DFT code. rev-vdW-DF2 made the structures and vibrations, from starts that learned potentials proposed, and r²SCAN+rVV10, optB88-vdW and RPBE are single points on those structures. optB88-vdW is close kin to rev-vdW-DF2, so their agreement shows little. RPBE has no dispersion, so it binds large fragments too weakly, to the slab and to each other. A star marks what is adsorbed. Energies are electronic, with no zero-point energy unless they say so. PET-MAD ran with D3 dispersion. The slab is W24Si60, with its lowest 48 atoms held, in a cell of 1.24 nm² by 25 Å, with a dipole correction. Its k-mesh is 2×2 shifted for structures and 3×3 for energies, which are extrapolated from a Gaussian smearing of 0.2 eV. Each energy had a search for lower electronic states. rev-vdW-DF2's also tested for a magnet, and the other methods have spin only where it found one. In a bond or a structure the slab's atoms are marked (s) and the layer's (l), and z is from the slab's highest atom under the layer alone. Atoms count as bonded within 1.22 times the sum of their covalent radii plus 0.1 Å, and hollows of different stacking aren't told apart. Wavenumbers are with the slab held still, so by the reduced mass the stretch of a bond to one of its atoms is too low, by up to about half where that atom is much the lighter. The layer is held still too, so the stretch of a heavy atom's bond to one of its light atoms can be several times too low. The layer's copies are spectators, and whatever the equation names is added to them. Every structure has that same count, which stay whole on the slab but are arranged anew, and its energy is taken against the layer alone, as its own search arranged it, which needn't be the lowest way. What is added can squeeze the spectators into the rest of a small cell, which can cost more than on a wide face at this coverage. Only a metal atom that is added, bare or in a complex, may bond to spectators, and not if one of its ligands is their like. Any other bond to one counts as another species, and so as another step. Whether such a layer would form, or last at a process's temperature, isn't tested here.", "the_layer_alone_in_rev-vdW-DF2": {"copies_by_their_bonds": {"F to 1 Si": 13, "F to 1 Si and 1 W": 4, "F to 2 Si": 4}, "it_rebuilds_the_face": "It moves atoms of the slab by up to about 1.4 Å."}, "known_errors": ["Against 9 binding energies of H, O and small molecules on Ru, Rh and Ir, derived from measurements, the mean absolute error was 0.33 eV (29% of the mean size) in rev-vdW-DF2, 0.49 (43%) in r²SCAN+rVV10, 0.33 (29%) in optB88-vdW and 0.29 (25%) in RPBE. In rev-vdW-DF2, all of them were too strong. RPBE's error is mostly that of NH₃ and two alkanes, which it binds too weakly or not at all. In rev-vdW-DF2, 7 differences between them of over 0.2 eV (0.61 on average) were 25% off, and 100% had the right sign. So rev-vdW-DF2 missed our pass mark (0.2 eV and 25%, with differences under 50% off and 85% right in sign). Trends between faces are barely tested. No measured case had a halogen, a precursor or a large ligand, or was on Mo or a compound.", "That check is of clean faces. Among spectators only two values were checked, water's binding among O on Ru and CO's barrier to burning among O on Rh (with 0.44 of a layer, against the measured 0.5), and the mean absolute error was 0.18 eV (20% of the mean size) in rev-vdW-DF2, 0.33 (37%) in r²SCAN+rVV10, 0.18 (21%) in optB88-vdW and 0.27 (30%) in RPBE. These are too few for a pass.", "A lower arrangement may exist. A fragment that is no step's reactant has seldom had such a start.", "Of 161 random states and tops on covered faces, a search twice as long from another seed found one lower by over 0.1 eV for 29 (18%), by 1.12 eV at most, and only a higher one for 25. It found one for 1 of the 2 that had none.", "In 14 random cases with no spin in the narrower cells, VASP's r²SCAN+rVV10 gave the saddles' heights over their two ends within 0.008 eV of this program's on average (1.0% of their mean size), and 0.04 eV at worst."], "search": "The learned potential PET-MAD relaxed 124 starts, and then 64 changes to the lowest. Some were set aside, as one of the slab's atoms left its site (32 starts); a spectator rose out of contact with the slab (3 starts); it bonded to a spectator (1 start). Another learned potential relaxed the lowest again. DFT relaxed 5 of the proposed structures.", "reaction": "HF(g) → HF*", "its_energy_eV": {"covered": {"rev-vdW-DF2": -0.22, "r²SCAN+rVV10": -0.28, "optB88-vdW": -0.26, "RPBE": -0.01, "range": "0.27 eV, 140% of their mean size (0.06 eV without RPBE)", "signs": "too near zero to tell"}, "clean": {"rev-vdW-DF2": -0.26, "r²SCAN+rVV10": -0.3, "optB88-vdW": -0.27, "RPBE": -0.08}}, "rise_from_the_clean_face_eV": {"rev-vdW-DF2": 0.04, "r²SCAN+rVV10": 0.03, "optB88-vdW": 0.01, "RPBE": 0.07, "range": "0.06 eV, of values near zero (0.03 eV without RPBE)", "signs": "too near zero to tell"}, "in_rev-vdW-DF2": {"bonded": "it lies clear of the slab", "bonded_on_the_clean_face": "no bond to the slab", "bonds_to_the_slab_Å": "none, and the nearest contact is 3.39 Å", "own_bonds_Å": {"F1–H2": 0.94}, "bader_charge_e": 0.0, "bader_charges_e": {"F1": -0.7, "H2": 0.71}, "work_function_eV": {"the_layer_alone": 6.75, "with_it": 6.79}, "wavenumbers_cm-1": "50 85 88 264 338 3858", "to_the_nearest_spectators_Å": ["H2–F(l) 2.08", "F1–F(l) 2.80", "F1–F(l) 2.90"], "structure_Å": "F1 0.00 0.00 2.02; H2 0.42 0.84 1.95; F(l) 1.08 2.36 0.69; F(l) -1.36 0.08 -0.42; F(l) 2.57 -0.08 0.67"}, "notes_on_the_results": {"doubts": ["HF*, with the layer, moves an atom of the slab by about 1.42 Å, so it doesn't simply lie on the face as that was cut."]}, "run_times": ["a search for a fragment's layers with the learned potential PET-MAD (113 atoms): 4,293 s on 16 vCPUs (AMD EPYC).", "anneals by molecular dynamics, and relaxations with a learned potential, and not DFT (105 atoms): 107 s on one shared H100.", "relaxations with a learned potential, and not DFT, 2 runs (105 to 107 atoms): 1 to 2 s each on one shared H100.", "rev-vdW-DF2 relaxation of a slab in our DFT code, 9 runs (105 to 107 atoms): 83 to 473 s each on 16 vCPUs (AMD EPYC, Intel Xeon).", "rev-vdW-DF2 single point on a slab in our DFT code, with a search for lower electronic states, 3 runs (105 to 107 atoms): 23 to 498 s each on 16 vCPUs (AMD EPYC, Intel Xeon).", "a search for a fragment's poses with the learned potential PET-MAD (86 atoms): 219 s on 16 vCPUs (AMD EPYC).", "a search for a fragment's poses among spectators with the learned potential PET-MAD (107 atoms): 854 s on 16 vCPUs (Intel Xeon).", "r²SCAN+rVV10 single point on a slab in our DFT code, with a search for lower electronic states, 2 runs (105 to 107 atoms): 163 to 164 s each on 16 vCPUs (AMD EPYC, Intel Xeon).", "optB88-vdW single point on a slab in our DFT code, with a search for lower electronic states, 2 runs (105 to 107 atoms): 51 to 91 s each on 16 vCPUs (AMD EPYC, Intel Xeon).", "RPBE single point on a slab in our DFT code, with a search for lower electronic states, 2 runs (105 to 107 atoms): 42 to 53 s each on 16 vCPUs (AMD EPYC).", "rev-vdW-DF2 force constants of an adsorbate by finite differences in our DFT code (107 atoms): 248 s on 16 vCPUs (Intel Xeon)."]}